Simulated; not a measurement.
{"formula": "Tl3Pu2Br8", "space_group": "C2/m", "property": "orbital make-up of the electronic states", "method": {"name": "r²SCAN+U (U = 1 eV on Pu), with Löwdin's projections of the states", "program": "dft", "known_error": "We haven't tested it with a U on an f shell, and without a U another choice of orbitals often changes a share by 10 to 60% of itself, and typically moves a centre by 0.1 eV, or by 0.3 for an early metal's d and 0.7 for a metal's p."}, "notes": ["The DFT code projects the states on free atoms' orbitals, made orthogonal by Löwdin's method, and our own script averages over energy, so counts and shares are approximate.", "A shell's centre is the mean energy of the middle 80% of its filled states, over all its element's atoms, and its marks are the means around their 10% and 90% points. Its count includes its share of the bonds, so a formally empty shell has one too.", "Energies are from the Fermi level, and states are counted down to −12 eV, or −17 for Tl 6s, Tl 6p, Pu 6d and Br 4p. A shell may have gaps between its marks, so its centre is a mean and needn't be a level. Weight in a distant band can pull a mark far out, and the centre too.", "The U lowers the filled states of the shell that it acts on and raises the empty ones, so these figures depend on its size.", "In reality the 5f states of Pu are much changed by spin–orbit coupling and by correlation, which are left out, so their figures are only a rough guide.", "Densities of states are of both spins, and are converged to about 5%, except beside narrow peaks and in dips. Those at the Fermi level are averaged over about 0.1 eV, so beside a steep edge they take in its tail.", "The rest of the states lies in shells that aren't named, such as most elements' outer s, or in no orbital, as between the atoms. Most metals' empty p shells aren't projected on, so their neighbours' counts and shares take in part of that weight.", "The d shell of Pu is wide enough to take in part of the neighbours' states, so its weight in the filled states and at the Fermi level can be too high.", "These states are calculated without spin–orbit coupling, which would split Br 4p and Tl 6p.", "The remaining notes are on the crystal's structure and ground state.", "The ground state's moments on plutonium are the spins alone, without the orbital moments that spin–orbit coupling brings. The real moments on plutonium, and their order, may be quite different, and in many such metals they vanish.", "r²SCAN+U can choose the wrong magnetic order, or give one to a crystal that really has none."], "caution": "The crystal's structure or ground state is in some doubt; see the notes after the results.", "values": {"filled_shells": {"Tl 6s": {"electrons_per_atom": 1.9, "centre_eV": -6.06, "lower_mark_eV": -7.4, "upper_mark_eV": -2.8}, "Tl 6p": {"electrons_per_atom": 0.8, "centre_eV": null, "lower_mark_eV": null, "upper_mark_eV": -3.7}, "Pu 6d": {"electrons_per_atom": 1.5, "centre_eV": null, "lower_mark_eV": null, "upper_mark_eV": -3.6}, "Pu 5f": {"electrons_per_atom": 5.6, "centre_eV": -1.38, "lower_mark_eV": -2.3, "upper_mark_eV": -0.6}, "Br 4p": {"electrons_per_atom": 5.3, "centre_eV": -4.25, "lower_mark_eV": -5.4, "upper_mark_eV": -3.2}}, "states_at_the_fermi_level_per_eV_per_atom": 0.41, "mean_states_per_eV_per_atom_in_ranges_from_the_fermi_level": {"−1.5 to 0 eV": 0.31, "−0.3 to 0 eV": 0.26, "0 to 0.3 eV": 0.25, "0 to 1.5 eV": 0.34}, "shares_at_the_fermi_level_percent": {"Pu 5f": 95, "Br 4p": 3, "Tl 6p": 1, "Pu 6d": 1, "the rest": 1}, "states_at_the_fermi_level_per_eV_per_atom_of_its_element": {"Tl 6s": 0.001, "Tl 6p": 0.016, "Pu 6d": 0.016, "Pu 5f": 2.51, "Br 4p": 0.019}}, "structure": {"cell": {"a": 16.511, "b": 9.053, "c": 7.216, "beta": 107.87}, "sites": [["Tl", "2a", 0, 0, 0], ["Tl", "4h", 0, 0.2588, 0.5], ["Pu", "4i", 0.2538, 0, 0.5162], ["Br", "4i", 0.1348, 0, 0.7452], ["Br", "4i", 0.3631, 0, 0.27], ["Br", "8j", 0.1483, 0.2395, 0.2666]], "relaxed_in": "r²SCAN+U (U = 1 eV on Pu)", "starting_structure": "a calculated one from the Alexandria database"}, "ground_state": {"method": "r²SCAN+U", "program": "dft", "energy_above_hull_meV_per_atom": 72, "magnetic_order": "ferromagnetic", "kind_of_order_is_decided_in_this_method": false}, "notes_on_the_results": {"notes": ["Part of Tl 6p lies far down, among the s bands, which pull its lower mark down to −16.2 eV, and can pull its centre too, which comes out at −6.12 eV, so neither is given as a value.", "Part of Pu 6d lies far down, among the s bands, which pull its lower mark down to −16.6 eV, and can pull its centre too, which comes out at −6.79 eV, so neither is given as a value.", "Within 1.5 eV of the Fermi level the density of states, per eV and atom and averaged over about 0.1 eV, is highest (1.45) at −1.05 eV. It stays above half of that from −1.18 to −0.98 eV. Unaveraged, it is under 0.002, as in a gap or a very light band, from about −0.97 to −0.18 eV.", "The remaining notes are on the crystal's structure and ground state.", "The magnetic order is undecided, since the lowest states are too close to rank with confidence.", "The electrons with a U may settle in several states, and this is the lowest that a search found in this cell.", "The crystal comes out as a metal with its U, which suits insulators: a U favours moments, and an order of charges or orbitals that would open a gap can be missed."]}, "run_times": {"this_property": ["r²SCAN+U single point with density of states (13 atoms, 5×5×5 k-mesh, 810-point k-mesh for the density of states, spin-polarised): 2.7 min on 16 vCPUs (Intel Xeon)."]}}